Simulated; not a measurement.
{"formula": "Zn2V3O8", "space_group": "R-3m", "property": "phonon spectrum", "method": {"name": "harmonic phonons by finite displacements in r²SCAN+U", "program": "Our DFT code for the forces and phonopy 4.13 for the interpolation, with our own scripts for the force constants and sums", "known_error": "In our tests of r²SCAN, 11 of 136 crystals with a measured structure had an imaginary mode, and in 7 crystals whose lowest mode was at 20i to 73i cm⁻¹, VASP's lay within 9 cm⁻¹ of it."}, "notes": ["The force constants are from frozen waves at 4 distinct wavevectors, on a superlattice that is at least 11 Å across.", "The LO–TO splitting is from Born charges and ε∞ found by perturbation theory in our DFT code with PBEsol+U, on the crystal as relaxed in PBEsol+U, with a U of 2.4 eV on V, so the longitudinal modes and the highest frequency are less sure than the rest.", "The optical frequencies at Γ are without the shift of the longitudinal modes.", "The zone's boundary is listed only where a wave doubles the cell.", "The dispersion's lines are in the reciprocal axes of the conventional cell, and run from Γ up to the wave that doubles the primitive cell. A point with * is interpolated, which is least sure for the lowest branches, and can make a real mode imaginary. At ζ = 0 the longitudinal modes have their shift for that direction.", "A negative frequency is an imaginary one.", "Wavevectors q are in the reciprocal axes of the conventional cell.", "The remaining notes are on the crystal's structure and ground state.", "r²SCAN+U can choose the wrong magnetic order, or give one to a crystal that really has none.", "A U can give moments to a compound with one d electron that really has none, as it does the metal SrVO₃, and VO₂, whose ions really pair."], "caution": "Some of these results are doubtful; see the notes after them.", "values": {"has_imaginary_modes": true, "most_imaginary_frequency_cm-1": -443, "most_imaginary_at": "Γ", "highest_frequency_cm-1": 737, "optical_frequencies_at_gamma_cm-1": [-443, -84, -84, 113, 163, 163, 191, 195, 198, 198, 223, 223, 309, 309, 324, 324, 382, 399, 425, 425, 426, 426, 456, 459, 475, 475, 489, 489, 564, 618, 618, 621, 656, 656, 680, 719], "highest_longitudinal_frequency_at_gamma_cm-1": 725, "frequencies_at_zone_boundary_cm-1": {"q = (0, 0, 3/2)": [-441, -78, -78, 61, 61, 113, 151, 155, 155, 185, 190, 190, 224, 243, 243, 329, 329, 335, 335, 374, 393, 419, 419, 433, 433, 462, 469, 469, 471, 508, 508, 606, 606, 607, 618, 645, 645, 717, 737], "q = (1/2, 0, 1/2)": [-314, -256, -21, 97, 106, 120, 133, 155, 176, 190, 195, 208, 222, 283, 285, 310, 311, 320, 348, 361, 374, 383, 415, 435, 441, 452, 454, 466, 506, 552, 558, 578, 596, 600, 632, 660, 676, 684, 723], "q = (0, 1/2, 1)": [-311, -265, -16, 91, 126, 134, 145, 163, 170, 195, 199, 207, 215, 264, 305, 310, 313, 313, 354, 359, 387, 391, 411, 426, 435, 454, 456, 461, 508, 572, 576, 583, 589, 619, 625, 655, 664, 685, 687]}, "dispersion_cm-1": {"(ζ, 0, 0)": {"ζ = 0": [-443, -84, 0, 0, 0, 113, 120, 163, 163, 191, 195, 198, 202, 223, 283, 309, 309, 324, 382, 399, 415, 425, 426, 426, 456, 459, 469, 475, 489, 489, 560, 564, 618, 621, 656, 656, 680, 688, 719], "ζ = 3/4*": [-408, -110, 46, 100, 119, 129, 150, 159, 162, 176, 196, 206, 216, 231, 279, 300, 333, 339, 356, 366, 394, 396, 418, 423, 436, 455, 461, 465, 489, 534, 542, 578, 594, 608, 642, 652, 663, 700, 719], "ζ = 3/2": [-311, -265, -16, 91, 126, 134, 145, 163, 170, 195, 199, 207, 215, 264, 305, 310, 313, 313, 354, 359, 387, 391, 411, 426, 435, 454, 456, 461, 508, 572, 576, 583, 589, 619, 625, 655, 664, 685, 687]}, "(ζ, ζ, 0)": {"ζ = 0": [-443, -84, 0, 0, 0, 113, 120, 163, 163, 191, 195, 198, 202, 223, 283, 309, 309, 324, 382, 399, 415, 425, 426, 426, 456, 459, 469, 475, 489, 489, 560, 564, 618, 621, 656, 656, 680, 688, 719], "ζ = 1/3*": [-247, -241, -135, 100, 117, 131, 132, 160, 164, 176, 197, 208, 221, 273, 276, 300, 315, 317, 340, 368, 369, 404, 408, 425, 429, 436, 459, 465, 530, 543, 585, 590, 594, 602, 622, 668, 670, 675, 704], "ζ = 1/2": [-311, -265, -16, 91, 126, 134, 145, 163, 170, 195, 199, 207, 215, 264, 305, 310, 313, 313, 354, 359, 387, 391, 411, 426, 435, 454, 456, 461, 508, 572, 576, 583, 589, 619, 625, 655, 664, 685, 687]}, "(0, 0, ζ)": {"ζ = 0": [-443, -84, -84, 0, 0, 0, 113, 163, 163, 195, 198, 198, 223, 223, 240, 309, 309, 324, 324, 383, 399, 425, 425, 426, 426, 457, 459, 475, 475, 489, 489, 564, 618, 618, 656, 656, 668, 719, 725], "ζ = 3/4*": [-442, -82, -82, 41, 41, 104, 113, 157, 157, 182, 194, 194, 234, 234, 239, 319, 319, 330, 330, 379, 396, 422, 422, 430, 430, 460, 465, 469, 469, 500, 500, 578, 611, 611, 651, 652, 652, 716, 734], "ζ = 3/2": [-441, -78, -78, 61, 61, 113, 151, 155, 155, 185, 190, 190, 224, 243, 243, 329, 329, 335, 335, 374, 393, 419, 419, 433, 433, 462, 469, 469, 471, 508, 508, 606, 606, 607, 618, 645, 645, 717, 737]}}, "density_of_states": {"bin_width_cm-1": 40, "percent_of_modes": [1, 2, 4, 7, 8, 6, 2, 7, 6, 6, 9, 8, 2, 3, 6, 5, 7, 4, 0], "percent_imaginary": 6.3}, "mean_frequency_cm-1": null, "zero_point_energy_meV_per_atom": null, "vibrational_entropy_J_per_K_mol_atoms": null, "isochoric_heat_capacity_J_per_K_mol_atoms": null}, "structure": {"cell": {"a": 5.85, "c": 14.28}, "sites": [["Zn", "6c", 0, 0, 0.3809], ["V", "9d", 0.5, 0, 0.5], ["O", "6c", 0, 0, 0.2434], ["O", "18h", 0.1561, 0.8439, 0.0989]], "relaxed_in": "r²SCAN+U (U = 1 eV on V)", "starting_structure": "a calculated one from the Alexandria database"}, "ground_state": {"method": "r²SCAN+U", "program": "our DFT code", "energy_above_hull_meV_per_atom": 68, "magnetic_order": "antiferromagnetic"}, "notes_on_the_results": {"notes": ["There are imaginary modes at 4 of the 4 wavevectors that were calculated. The lowest calculated mode is 443i cm⁻¹ at Γ. It has 100% of its kinetic energy on O, and moves the atoms mostly perpendicular to c. O moves furthest. So the crystal, as calculated, would distort at 0 K.", "The sums over the modes don't count as values, since they need every mode to be real. With every imaginary mode, which is 6.3% of all, taken as a real one of the same size, the sums over the zone give a mean frequency of 373 cm⁻¹, a zero-point energy of 69.3 meV per atom, and at 298 K an entropy of 18.3 and a heat capacity of 18.7 J/(K·mol of atoms).", "In a magnet with a gap, an imaginary mode of over half the spectrum's highest frequency may mean that the electrons' calculated state is itself unstable, or nearly so, to another order of charges or orbitals. Its size may then be far off, and it needn't show that the real crystal distorts.", "The forces are those of its calculated antiferromagnetic order at 0 K.", "The remaining notes are on the crystal's structure and ground state.", "Another structure of this formula, one from the Materials Project in space group P31c, lies 40 meV per atom below the crystal."]}, "run_times": {"this_property": ["Our DFT code, r²SCAN+U single point, 43 runs (spin-polarised): from 13 s (26 atoms, 108 k-points) to 1.7 min (52 atoms, 54 k-points) on 16 vCPUs (AMD EPYC), summing to 48 min.", "Our DFT code, PBEsol+U single point, 2 runs (26 atoms, 32 k-points, spin-polarised): 8 to 10 s each on 4 vCPUs (AMD EPYC).", "Our DFT code, PBEsol+U single point (26 atoms, 196 k-points, spin-polarised): 11 s on 16 vCPUs (AMD EPYC).", "Our DFT code, PBEsol+U search for the lowest filling of the orbitals (26 atoms, 16 k-points, spin-polarised, light settings): 40 s on 4 vCPUs (AMD EPYC).", "Our DFT code, PBEsol+U relaxation (26 atoms, 32 k-points, spin-polarised, 5 steps): 11 s on 16 vCPUs (AMD EPYC).", "Our DFT code, PBEsol+U single point with band energies, 3 runs (26 atoms, 196 k-points, spin-polarised): from 11 s (bands at 8 k-points) to 20 s (bands at 40 k-points) on 16 vCPUs (AMD EPYC), summing to 43 s.", "Our DFT code, PBEsol+U DFPT permittivity and Born charges with their ground state (26 atoms, 108 k-points, further k-points of its own for the field's response, spin-polarised): 49 s on 16 vCPUs (AMD EPYC).", "phonopy, phonon spectrum and thermal properties from given force constants (13 atoms): 3 s on 4 vCPUs (AMD EPYC).", "phonopy, phonon density of states from given force constants (13 atoms): 2 s on 4 vCPUs (AMD EPYC).", "phonopy, phonon dispersion from given force constants (13 atoms): 2 s on 4 vCPUs (AMD EPYC).", "Together these used 13 vCPU-hours."]}}